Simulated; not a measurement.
{"material": "amorphous ZnSnO₃", "defect": "Sn vacancy", "method": "These results are calculated by density functional theory, in the hybrid HSE06 unless a key names another functional. The film is modelled by 6 periodic cells, with no surface, which were chosen from 8 for a low energy and a wide gap. First the learned potential PET-MAD-S 1.6 quenched them from the melt at about 60 K/ps, with springs to keep hot anions from pairing. r²SCAN then aged each by keeping whichever of over 100 local disturbances lowered it, and r²SCAN+rVV10 relaxed it to zero stress. Plain r²SCAN then relaxed its atoms once more. Each site is a random Sn atom of a cell. The film only relaxes about the defect, and isn't melted or annealed with it. The search can move the defect by a bond or more, and to another place at each charge. Our plane-wave PAW DFT code relaxed each charge at fixed volume and spin, first in r²SCAN (500 eV) from distorted starts and from the neighbouring charges' structures, and then in HSE06 (450 eV) from the best of those, at the k-point (¼, ¼, ¼), with Γ too for the band edges. Spin–orbit coupling and zero-point motion are left out. Charged cells have Kumagai and Oba's correction, and vertical levels that of Gake et al., both in our own code, with the film's dielectric constants from perturbation theory in r²SCAN, at Γ in one to three of its cells.", "known_error": "In our tests, mostly on vacancies, H and main-group guests in oxides and nitrides, a site's thermodynamic level in HSE06 moved by 0.05 eV in VASP at the same structures (root mean square), by 0.2 in a cell four times as large, and by 0.2 with 60% more starts, which moved a mean of six sites by 0.1. Most hardly moved, and a few by 1 eV or more. Those starts moved HSE06's vertical levels by 0.4 eV, and formation energies in both HSE06 and r²SCAN by 0.2, apart from two sites in Si₃N₄. Where we compared them, HSE06's gaps of such cells lay from about 1.5 eV under measured ones (SiO₂ and AlN) to about 1 over (Nb₂O₅), so whether a level near an edge is in a real film's gap isn't settled.", "check_against_measurements": "In HSE06, eleven vertical levels in amorphous oxides were 0.9 eV from measured absorption, photoemission and detrapping energies (root mean square), which misses our bar of 0.6, though an absorption also has the attraction that these leave out. The error in a change was 1.2 eV, against 2.1 for predicting none. HSE06's thermodynamic levels in two silicate glasses failed against redox potentials in melts: under 80% of pairs were in order, and changes were worse than predicting none. A melt compensates each charge and these cells don't, and the errors follow the defect's charge, by about 1 eV for each unit.", "definitions": "A level is the Fermi level at which two relaxed charges are equal in energy, whatever barrier lies between them. A vertical level keeps the atoms of its first charge, and has no attraction between electron and hole. Each method's edges are its own highest filled and lowest empty levels of the same cell with nothing added. They can be tail states, and they and the film's own traps can lie on the miscoordinated atoms that a fast quench leaves. U is the level at which a charge gains an electron less that at which it loses one. It is given only at sites where every carrier is on or beside the defect, so its mean needn't be the difference of the mean levels. A carrier counts as spread if under about half of it lies in a sphere of 15 atoms' volume. So small a cell can't hold a shallow, hydrogen-like state. A state with no unpaired electron is spin-restricted. Each method has its own state of each charge, which is the lowest that it found, except that one with a spread carrier has to be 0.7 eV lower to count, and one with a carrier trapped elsewhere 0.5 eV. Charges that weren't tried can be lower, as the film itself can trap further carriers. A bond is any contact within 0.45 Å of the covalent radii's sum that no third atom bridges at over 80°. Formation energies have the Fermi level at the method's own valence edge, and exchange atoms with grey Sn. They leave out what the glass itself gained, where undoing the defect shows a gain. An atom's spin or share is that in its Voronoi cell.", "charges_tried": ["−2", "−3", "−4"], "site": "4 of 6", "place_angstrom": [4.36, 6.45, 0.9], "bonds_of_the_Sn_that_was_there_in_r2scan": "O at 1.99, O at 2.04, O at 2.05, O at 2.06, O at 2.09, O at 2.23 Å", "the_host_cells_atoms_by_number_of_bonds_in_r2scan": {"O": {"2": 1, "3": 41, "4": 21}, "Sn": {"5": 6, "6": 15}, "Zn": {"3": 2, "4": 13, "5": 5, "6": 1}}, "structure_before_relaxing_made_from_the_r2scan_host": {"lattice_angstrom": [[10.878, 0.006, -0.156], [0.005, 10.866, -0.196], [-0.155, -0.196, 11.021]], "positions_angstrom": {"O1": [0.79, 6.66, 10.83], "O2": [1.73, 5.79, 3.19], "O3": [7.21, 0.14, 10.57], "O4": [5.81, 7.88, 1.13], "O5": [3.27, 4.72, 0.95], "O6": [8.1, 3.41, 1.06], "O7": [7.41, 4.2, 3.84], "O8": [0.83, 9.95, 6.44], "O9": [6.06, 5.36, 0.5], "O10": [10.7, 8.04, 2.7], "O11": [5.82, 1.5, 4.81], "O12": [10.4, 9.46, -0.04], "O13": [7.5, 3.48, 9.47], "O14": [6.75, 4.44, 6.76], "O15": [9.87, 5.52, 4.72], "O16": [2.96, 7.8, 2.01], "O17": [8.99, 9.56, 7.73], "O18": [9.81, 4.6, 7.81], "O19": [7.84, 8.43, 10.53], "O20": [10.19, 10.76, 4.23], "O21": [3.3, 8.38, 7.54], "O22": [1.54, 9.89, 9.2], "O23": [3.86, 0.44, 8.86], "O24": [8.97, 5.85, 9.97], "O25": [3.76, -0.02, 6.11], "O26": [9.73, 0.83, 9.32], "O27": [2.49, 2.2, 0.4], "O28": [3.95, 6.12, 5.53], "O29": [7.35, 7.23, 4.54], "O30": [10.14, 4.3, 2.32], "O31": [4.91, 6.12, 2.88], "O32": [1.84, 1.92, 5.36], "O33": [6.5, 1.12, 7.86], "O34": [8.63, 6.58, 1.6], "O35": [1.5, 3.01, 2.9], "O36": [5.41, 2.82, 1.73], "O37": [4.01, 3.56, 3.97], "O38": [3.8, 2.98, 6.84], "O39": [7.75, 9.29, 2.17], "O40": [5.23, 10.65, 1.62], "O41": [3.5, 1.09, 3.16], "O42": [1.72, 4.1, 8.83], "O43": [4.67, 3.0, 9.84], "O44": [4.52, 8.79, 3.88], "O45": [7.25, 10.03, 5.17], "O46": [1.22, 1.34, 7.93], "O47": [6.4, 6.35, 9.11], "O48": [6.02, 8.67, 7.16], "O49": [8.35, 6.66, 7.02], "O50": [9.0, 1.54, 6.76], "O51": [5.23, 9.17, 9.79], "O52": [10.28, 2.73, 4.35], "O53": [3.89, 5.8, 8.02], "O54": [3.52, 7.13, 10.26], "O55": [10.76, 1.19, 1.8], "O56": [1.66, 10.2, 3.4], "O57": [9.75, 8.15, 5.33], "O58": [1.45, 4.71, 5.99], "O59": [1.88, 7.72, 5.15], "O60": [2.55, 10.08, 0.68], "O61": [0.76, 6.72, 7.92], "O62": [7.9, 1.26, 2.95], "O63": [10.71, 3.93, 10.73], "Sn64": [6.34, 3.48, 0.01], "Sn65": [9.3, 4.96, 0.64], "Sn66": [7.91, 8.45, 6.25], "Sn67": [0.55, 4.47, 4.11], "Sn68": [7.85, 5.16, 8.32], "Sn69": [3.32, 6.93, 3.86], "Sn70": [8.88, 9.98, 9.74], "Sn71": [2.45, 6.61, 6.84], "Sn72": [6.51, 9.68, 0.46], "Sn73": [4.84, 7.52, 8.68], "Sn74": [3.37, 2.98, 2.11], "Sn75": [10.35, 0.28, 7.44], "Sn76": [3.89, 1.79, 5.08], "Sn77": [1.74, 3.07, 7.1], "Sn78": [3.5, 9.91, 2.43], "Sn79": [8.72, 3.0, 3.04], "Sn80": [0.16, 5.34, 9.41], "Sn81": [0.42, 9.03, 4.6], "Sn82": [2.56, 10.3, 7.49], "Sn83": [0.66, 1.23, 3.84], "Zn84": [7.7, 5.4, 5.32], "Zn85": [4.86, 2.05, 8.22], "Zn86": [1.83, 8.23, 10.15], "Zn87": [8.21, 1.94, 8.58], "Zn88": [8.4, 10.45, 3.55], "Zn89": [10.22, 6.28, 6.47], "Zn90": [2.9, 3.63, 10.24], "Zn91": [9.32, 8.44, 1.23], "Zn92": [9.17, 6.95, 3.56], "Zn93": [4.89, 4.78, 6.7], "Zn94": [0.6, 2.69, 0.96], "Zn95": [7.25, 1.08, 6.02], "Zn96": [5.64, 4.38, 3.31], "Zn97": [5.23, 9.6, 5.56], "Zn98": [7.25, 6.86, -0.06], "Zn99": [0.74, 10.53, 1.01], "Zn100": [2.76, 0.31, 10.47], "Zn101": [5.98, 1.25, 2.86], "Zn102": [1.1, 6.97, 1.72], "Zn103": [6.34, 7.88, 3.04], "Zn104": [5.85, 10.46, 8.57]}}, "gap_in_hse06_ev": 2.5, "gap_in_r2scan_ev": 1.29, "levels": [{"charges": "−2/−3", "above_valence_edge_in_hse06_ev": 2.31, "below_conduction_edge_in_hse06_ev": 0.18, "above_valence_edge_in_r2scan_ev": 1.15}, {"charges": "−3/−4", "above_valence_edge_in_hse06_ev": 2.02, "below_conduction_edge_in_hse06_ev": 0.47, "above_valence_edge_in_r2scan_ev": 1.35}, {"charges": "−2/−4", "above_valence_edge_in_hse06_ev": 2.17, "below_conduction_edge_in_hse06_ev": 0.33, "above_valence_edge_in_r2scan_ev": 1.25}], "vertical_levels": [{"from_charge": "−3", "to_charge": "−4", "above_valence_edge_in_hse06_ev": 3.42, "below_conduction_edge_in_hse06_ev": -0.93, "notes_on_hse06": ["Here it lies within the conduction band."]}, {"from_charge": "−4", "to_charge": "−3", "above_valence_edge_in_hse06_ev": 1.05, "below_conduction_edge_in_hse06_ev": 1.44}], "u_by_charge_in_hse06_ev": {"−3": -0.29}, "states_in_hse06": [{"charge": "−2", "unpaired_electrons": 0, "carriers": "on or beside the defect", "lowest_of_the_charges_tried_at_fermi_levels": "below 2.17 eV", "formation_energy_in_r2scan_ev": 8.37, "correction_included_in_hse06_ev": 0.93, "new_bonds_between_anions": ["O4–O54 at 1.47 Å"], "other_minima": [{"uncorrected_energy_over_this_in_hse06_ev": 0.92, "unpaired_electrons": 2}], "unpaired_electrons_tried_in_either_method": [0, 2], "starts": {"HSE06": 3, "r²SCAN": 29}, "largest_force_ev_per_angstrom": 0.03, "relaxed_positions_of_atoms_that_moved_over_0.15_angstrom": {"O1": [1.0, 6.69, 10.79], "O4": [5.42, 7.71, 0.55], "O5": [3.35, 4.59, 0.98], "O6": [8.34, 2.83, 0.87], "O7": [7.54, 3.84, 3.69], "O8": [0.83, 9.74, 6.63], "O9": [7.16, 5.17, 0.9], "O10": [10.93, 8.69, 2.56], "O12": [10.37, 9.41, -0.34], "O13": [7.69, 3.61, 9.47], "O14": [6.85, 4.62, 6.71], "O15": [9.84, 5.63, 4.62], "O16": [2.83, 7.85, 2.12], "O17": [8.88, 9.63, 7.49], "O19": [7.76, 8.45, 10.16], "O20": [10.4, 10.99, 4.66], "O21": [3.39, 8.57, 7.53], "O23": [3.75, 0.73, 8.97], "O24": [9.2, 5.94, 9.98], "O25": [3.85, 0.11, 6.22], "O26": [9.7, 0.82, 9.06], "O28": [3.8, 6.11, 5.58], "O29": [7.35, 7.0, 4.51], "O30": [10.09, 4.05, 2.24], "O32": [2.04, 2.05, 5.33], "O33": [6.49, 1.27, 7.88], "O34": [9.66, 6.59, 1.59], "O37": [4.17, 3.59, 3.9], "O38": [3.87, 3.14, 6.81], "O39": [7.43, 8.8, 2.09], "O40": [5.18, 10.45, 1.52], "O41": [3.66, 1.09, 3.13], "O43": [4.88, 3.21, 9.88], "O45": [7.08, 9.9, 5.17], "O46": [1.15, 1.35, 7.68], "O47": [6.38, 6.2, 9.07], "O48": [6.01, 8.3, 6.97], "O49": [8.69, 6.77, 7.09], "O50": [8.89, 1.64, 6.62], "O51": [5.21, 9.3, 9.62], "O53": [3.85, 6.01, 8.1], "O54": [4.2, 7.25, 10.59], "O55": [10.7, 1.15, 1.99], "O56": [1.86, 10.38, 3.73], "O57": [9.43, 8.55, 4.74], "O58": [1.21, 4.66, 5.96], "O60": [2.22, 10.14, 0.86], "O62": [7.93, 0.82, 2.97], "Sn64": [6.57, 3.49, 0.06], "Sn65": [9.14, 4.84, 0.62], "Sn66": [7.88, 8.3, 6.15], "Sn67": [0.43, 4.45, 4.01], "Sn68": [7.95, 5.33, 8.34], "Sn70": [8.78, 10.07, 9.52], "Sn71": [2.48, 6.89, 6.92], "Sn72": [6.48, 9.45, 0.35], "Sn73": [5.07, 7.57, 8.66], "Sn75": [10.26, 0.3, 7.07], "Sn76": [4.02, 1.87, 5.06], "Sn79": [8.83, 2.55, 2.86], "Sn81": [0.48, 9.16, 4.65], "Sn82": [2.56, 10.47, 7.54], "Sn83": [0.79, 1.3, 3.95], "Zn84": [7.85, 5.11, 5.11], "Zn85": [4.88, 2.27, 8.23], "Zn86": [1.22, 8.48, 10.2], "Zn87": [8.32, 2.15, 8.42], "Zn88": [8.24, 9.95, 3.53], "Zn89": [10.37, 5.85, 6.48], "Zn91": [9.27, 7.78, 0.15], "Zn92": [9.11, 7.09, 3.39], "Zn93": [4.97, 5.01, 6.78], "Zn96": [5.83, 4.4, 3.08], "Zn97": [5.1, 9.49, 5.64], "Zn98": [3.89, 6.36, 1.09], "Zn99": [0.3, 10.17, 1.44], "Zn100": [2.61, 0.29, 10.62], "Zn101": [5.98, 1.08, 2.78], "Zn102": [0.87, 7.07, 1.79], "Zn103": [6.15, 7.69, 3.1], "Zn104": [5.75, 10.89, 8.88]}}, {"charge": "−3", "unpaired_electrons": 1, "carriers": "on or beside the defect", "formation_energy_in_r2scan_ev": 9.52, "correction_included_in_hse06_ev": 1.76, "atoms_with_most_spin": [{"atom": "O54", "spin": 0.88, "from_where_the_vacancy_was_made_angstrom": 2.1, "bonds": "Zn at 2.10, Zn at 2.12, Sn at 2.19 Å"}], "other_minima": [{"uncorrected_energy_over_this_in_hse06_ev": 0.24, "unpaired_electrons": 1}], "unpaired_electrons_tried_in_either_method": [1], "starts": {"HSE06": 4, "r²SCAN": 16}, "largest_force_ev_per_angstrom": 0.02, "relaxed_positions_of_atoms_that_moved_over_0.15_angstrom": {"O3": [7.16, 0.02, 10.69], "O4": [5.65, 7.75, 1.15], "O5": [3.47, 4.72, 0.96], "O6": [8.29, 2.86, 0.88], "O7": [7.51, 3.92, 3.74], "O8": [0.83, 9.8, 6.6], "O9": [7.14, 5.2, 0.87], "O10": [10.94, 8.63, 2.57], "O12": [10.42, 9.46, -0.34], "O13": [7.61, 3.59, 9.45], "O14": [6.81, 4.64, 6.7], "O15": [9.82, 5.66, 4.6], "O16": [2.84, 7.84, 2.11], "O17": [8.91, 9.62, 7.54], "O19": [7.82, 8.4, 10.2], "O20": [10.32, 10.94, 4.56], "O21": [3.36, 8.52, 7.5], "O23": [3.79, 0.63, 9.01], "O24": [9.14, 5.9, 9.94], "O25": [3.83, 0.08, 6.24], "O26": [9.68, 0.83, 9.1], "O28": [3.77, 6.08, 5.57], "O30": [10.07, 4.06, 2.23], "O34": [9.68, 6.57, 1.56], "O39": [7.79, 8.91, 2.23], "O40": [5.28, 10.44, 1.6], "O41": [3.65, 1.1, 3.1], "O43": [4.85, 3.17, 9.88], "O45": [7.12, 9.94, 5.2], "O46": [1.14, 1.35, 7.74], "O47": [6.28, 6.18, 9.13], "O48": [6.01, 8.36, 7.03], "O49": [8.61, 6.75, 7.1], "O50": [8.88, 1.61, 6.64], "O53": [3.82, 5.94, 8.07], "O54": [3.5, 7.31, 10.23], "O55": [10.76, 1.11, 1.93], "O56": [1.85, 10.38, 3.69], "O57": [9.51, 8.48, 4.88], "O58": [1.22, 4.64, 5.96], "O60": [2.31, 10.11, 0.83], "O62": [7.9, 0.94, 3.04], "Sn64": [6.52, 3.51, 0.08], "Sn65": [9.11, 4.86, 0.62], "Sn67": [0.4, 4.47, 4.02], "Sn68": [7.86, 5.32, 8.35], "Sn70": [8.8, 10.05, 9.58], "Sn71": [2.44, 6.82, 6.89], "Sn72": [6.61, 9.32, 0.52], "Sn73": [4.98, 7.55, 8.64], "Sn75": [10.25, 0.29, 7.13], "Sn79": [8.77, 2.65, 2.89], "Zn84": [7.84, 5.25, 5.11], "Zn86": [1.67, 8.39, 10.29], "Zn87": [8.28, 2.11, 8.46], "Zn88": [8.42, 10.14, 3.64], "Zn89": [10.3, 5.88, 6.46], "Zn91": [9.49, 7.77, 0.05], "Zn92": [9.06, 7.33, 3.26], "Zn93": [4.92, 4.94, 6.73], "Zn95": [7.14, 0.95, 6.09], "Zn96": [5.77, 4.36, 3.2], "Zn97": [5.12, 9.48, 5.64], "Zn98": [4.22, 6.52, 0.97], "Zn99": [0.36, 10.11, 1.44], "Zn100": [2.56, 0.35, 10.62], "Zn101": [5.97, 1.1, 2.81], "Zn102": [0.9, 7.01, 1.78], "Zn103": [6.19, 7.67, 3.02], "Zn104": [5.73, 10.78, 9.04]}}, {"charge": "−4", "unpaired_electrons": 0, "lowest_of_the_charges_tried_at_fermi_levels": "above 2.17 eV", "formation_energy_in_r2scan_ev": 10.87, "correction_included_in_hse06_ev": 2.85, "other_minima": [{"uncorrected_energy_over_this_in_hse06_ev": 0.08, "unpaired_electrons": 0}], "unpaired_electrons_tried_in_either_method": [0], "starts": {"HSE06": 2, "r²SCAN": 12}, "largest_force_ev_per_angstrom": 0.022, "relaxed_positions_of_atoms_that_moved_over_0.15_angstrom": {"O3": [7.16, 0.03, 10.71], "O4": [5.7, 7.73, 1.16], "O5": [3.47, 4.72, 0.99], "O6": [8.32, 2.85, 0.88], "O7": [7.51, 3.9, 3.72], "O8": [0.81, 9.78, 6.62], "O9": [7.12, 5.16, 0.89], "O10": [10.92, 8.65, 2.58], "O12": [10.4, 9.55, -0.32], "O14": [6.84, 4.64, 6.66], "O15": [9.84, 5.65, 4.63], "O16": [2.82, 7.87, 2.09], "O17": [8.88, 9.63, 7.54], "O19": [7.87, 8.4, 10.22], "O20": [10.32, 10.95, 4.59], "O23": [3.78, 0.62, 9.01], "O25": [3.81, 0.05, 6.24], "O26": [9.68, 0.85, 9.08], "O28": [3.78, 6.06, 5.49], "O29": [7.33, 7.07, 4.52], "O30": [10.07, 4.08, 2.24], "O34": [9.65, 6.6, 1.55], "O39": [7.79, 8.94, 2.28], "O40": [5.29, 10.42, 1.62], "O41": [3.64, 1.1, 3.11], "O43": [4.84, 3.14, 9.9], "O45": [7.08, 9.92, 5.23], "O46": [1.13, 1.33, 7.73], "O47": [6.26, 6.15, 9.16], "O48": [5.98, 8.28, 7.07], "O49": [8.61, 6.76, 7.14], "O50": [8.86, 1.61, 6.62], "O55": [10.74, 1.13, 1.96], "O56": [1.84, 10.37, 3.71], "O57": [9.48, 8.5, 4.89], "O58": [1.26, 4.64, 5.96], "O60": [2.32, 10.15, 0.86], "O62": [7.91, 0.94, 3.06], "Sn64": [6.53, 3.48, 0.07], "Sn65": [9.1, 4.88, 0.64], "Sn66": [7.84, 8.31, 6.2], "Sn67": [0.41, 4.48, 4.03], "Sn68": [7.83, 5.32, 8.35], "Sn70": [8.79, 10.08, 9.59], "Sn72": [6.63, 9.3, 0.51], "Sn75": [10.23, 0.28, 7.12], "Sn79": [8.79, 2.64, 2.88], "Zn84": [7.87, 5.24, 5.07], "Zn87": [8.28, 2.12, 8.43], "Zn88": [8.4, 10.15, 3.7], "Zn89": [10.29, 5.88, 6.48], "Zn90": [3.02, 3.72, 10.3], "Zn91": [9.62, 7.77, -0.04], "Zn92": [9.02, 7.45, 3.2], "Zn93": [4.97, 4.95, 6.63], "Zn95": [7.11, 0.92, 6.11], "Zn96": [5.78, 4.38, 3.14], "Zn97": [5.06, 9.38, 5.71], "Zn98": [4.2, 6.58, 0.85], "Zn99": [0.39, 10.13, 1.43], "Zn100": [2.55, 0.34, 10.62], "Zn101": [5.98, 1.09, 2.82], "Zn102": [0.88, 7.03, 1.79], "Zn103": [6.17, 7.66, 3.03], "Zn104": [5.74, 10.74, 9.02]}}]}